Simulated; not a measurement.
{"formula": "CaPt3O6", "space_group": "Cmmm", "property": "point defect", "of": {"defect": "S on O's site", "site": ["O", "8p", 0.2059, 0.3699, 0]}, "method": {"name": "HSE06 supercell at one k-point, with the atoms held where r²SCAN left them after a search in PBEsol, and corrected for its size", "program": "VASP 6.6.1, with our DFT code for the band gap and the permittivities, and pydefect 0.10.1 for the correction"}, "notes": ["An electron that might trap itself beside it wasn't sought. Only the nearest neighbours are listed, so longer bonds may be left out."], "caution": "Some of these results are doubtful; see the notes after them.", "structure": {"cell": {"a": 7.228, "b": 10.181, "c": 3.228}, "sites": [["Ca", "2a", 0, 0, 0], ["Pt", "2b", 0.5, 0, 0], ["Pt", "4f", 0.25, 0.25, 0.5], ["O", "4j", 0, 0.1625, 0.5], ["O", "8p", 0.2059, 0.3699, 0]], "relaxed_in": "r²SCAN", "starting_structure": "a calculated one, made by putting other elements into a structure from the Materials Project or the Crystallography Open Database and relaxing it with the learned potential PET-OMat"}, "values": {"host_band_gap_eV": 1.11, "stable_charges": [0], "transition_levels": []}, "ground_state": {"method": "r²SCAN", "program": "our DFT code", "energy_above_hull_meV_per_atom": 0, "magnetic_order": "none"}, "notes_on_the_results": {"notes": ["Charges from +2 to −2 were calculated, in a supercell of 80 atoms whose images lie 9.7 Å apart. There, at one mean-value k-point, away from Γ, VASP relaxed 16 defect structures with PBEsol, and then, with r²SCAN, the best at each charge that the defect held. A relaxation stops, often at its first step in the second functional, once it is predicted to gain under 4 meV more in the first or 8 meV in the second, and that gain is counted. One that runs out of steps may have up to 50 meV left. The size correction (after Kumagai and Oba) uses a static permittivity of 11.8 to 18.0 by axis, from our DFT code's perturbation theory with r²SCAN. That functional gives this crystal a direct gap of only 0.31 eV, so the permittivity is a rough one, from a coarse k-mesh that avoids the points of high symmetry. Of two sites it is on the one that is lowest at a charge of 0, by 1.65 eV in PBEsol. Its other charges were started only there, and on another site its levels may differ.", "VASP then ran HSE06 on one of the defect's structures and on the perfect cell, with the atoms held. Those are the states that were stable in r²SCAN or might become so, and the hybrid hasn't tested any other charge. The valence-band top is the perfect cell's highest level, moved by r²SCAN's step from its k-point to the true top, and the gap of 1.1 eV is HSE06's by our DFT code. These values leave out spin–orbit coupling, which narrows the ground state's gap by 0.04 eV.", "The defect is neutral at every Fermi level, with no level found in the gap. No positive state was found to be stable in the gap. No negative state was found to be stable in the gap.", "Counting from the valence-band top, the study from r²SCAN's energies, in the same gap, has no level in the gap.", "At a charge of 0, it has 3 Pt at 2.12 to 2.20 Å, where O had 3 Pt at 1.99 to 2.05 Å.", "The remaining notes are on the crystal's structure and ground state.", "In r²SCAN, a gap as narrow as this crystal's is often half the real one, or less."], "on_the_method": {"known_error": "This sort of defect wasn't checked systematically, but donors' levels deeper than 0.1 eV were 0.3 eV from measured ones on average, and anion vacancies' 0.5 eV."}}, "run_times": {"this_property": ["Our DFT code, r²SCAN single point (10 atoms, 105 k-points): 3 s on 4 vCPUs (Intel Xeon 6975P-C).", "Our DFT code, HSE06 single point with band energies (10 atoms, 150 k-points, bands at 4 k-points): 66 s on 16 vCPUs (AMD EPYC).", "Our DFT code, r²SCAN single point with band energies (10 atoms, 150 k-points, bands at 4 k-points): 8 s on 4 vCPUs (AMD EPYC).", "Our DFT code, r²SCAN DFPT permittivity and Born charges with their ground state (10 atoms, 105 k-points): 1.8 min on 16 vCPUs (AMD EPYC).", "Our DFT code, r²SCAN DFPT Γ-point phonons with their ground state (10 atoms, 105 k-points): 8.4 min on 16 vCPUs (AMD EPYC).", "pydefect, finite-size charge corrections, 12 runs: 2 to 3 s each on 4 vCPUs (AMD EPYC), summing to 32 s.", "Its runs, timed or not, include those on the perfect crystal, and the semilocal search for the defect's structures."]}}